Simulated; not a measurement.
{"formula": "C13H18N2O6", "space_group": "P-1", "property": "spin–orbit splittings at the band edges", "method": {"name": "r²SCAN with spin–orbit coupling", "program": "dft", "known_error": "In our tests on 11 semiconductors with no atom heavier than tellurium, r²SCAN's split-off energies were typically 5% under the measured ones (in Carrier and Wei, arXiv:cond-mat/0403409), while its gaps are usually too narrow, and its spin splittings have had only one test against measurement (Sakano et al., arXiv:1205.3005)."}, "notes": ["The bands, and so the gap, were made self-consistent with spin–orbit coupling, with no atom moved.", "The crystal has an inversion, which with time reversal keeps every level twofold, so no band's spins are split.", "Coordinates of k are in the reciprocal axes of the conventional cell.", "The remaining notes are on the crystal's structure and ground state.", "In a crystal of molecules, the gap in r²SCAN+rVV10 was typically 35 to 45% narrower than by G₀W₀ in our tests."], "structure": {"cell": {"a": 6.295, "b": 6.484, "c": 16.368, "alpha": 96.99, "beta": 98.12, "gamma": 91.09}, "sites": [["C", "2i", 0.0275, 0.4955, 0.1614], ["C", "2i", 0.0381, 0.1929, 0.9029], ["C", "2i", 0.135, 0.6521, 0.1185], ["C", "2i", 0.1644, 0.3242, 0.6321], ["C", "2i", 0.197, 0.5032, 0.5969], ["C", "2i", 0.25, 0.3055, 0.8953], ["C", "2i", 0.3413, 0.2203, 0.6678], ["C", "2i", 0.3368, 0.6166, 0.8265], ["C", "2i", 0.4053, 0.5822, 0.596], ["C", "2i", 0.4087, 0.7736, 0.9033], ["C", "2i", 0.4197, 0.5234, 0.369], ["C", "2i", 0.4438, 0.7679, 0.5572], ["C", "2i", 0.4502, 0.702, 0.3335], ["H", "2i", 0.0034, 0.262, 0.632], ["H", "2i", 0.0144, 0.0524, 0.8583], ["H", "2i", 0.0378, 0.1479, 0.9647], ["H", "2i", 0.0611, 0.5841, 0.5695], ["H", "2i", 0.0866, 0.182, 0.2644], ["H", "2i", 0.1646, 0.0023, 0.6978], ["H", "2i", 0.1756, 0.1151, 0.3514], ["H", "2i", 0.1879, 0.5696, 0.0629], ["H", "2i", 0.2781, 0.7228, 0.1582], ["H", "2i", 0.2632, 0.702, 0.7768], ["H", "2i", 0.2584, 0.465, 0.3708], ["H", "2i", 0.3342, 0.3774, 0.9556], ["H", "2i", 0.3168, 0.9702, 0.4925], ["H", "2i", 0.3026, 0.1827, 0.1359], ["H", "2i", 0.3601, 0.2038, 0.8653], ["H", "2i", 0.3159, 0.7865, 0.3069], ["H", "2i", 0.3506, 0.0157, 0.0463], ["H", "2i", 0.4738, 0.5388, 0.8042], ["O", "2i", 0.0765, 0.0725, 0.3003], ["O", "2i", 0.1176, 0.3527, 0.195], ["O", "2i", 0.2724, 0.8479, 0.5196], ["O", "2i", 0.2906, 0.8083, 0.9574], ["O", "2i", 0.3198, 0.0481, 0.7035], ["O", "2i", 0.3725, 0.1556, 0.4417], ["N", "2i", 0.1827, 0.4677, 0.8436], ["N", "2i", 0.4014, 0.1299, 0.0945]], "relaxed_in": "r²SCAN+rVV10", "starting_structure": "a measured one from the Crystallography Open Database"}, "values": {"r²SCAN_gap_without_the_coupling_eV": 3.3, "r²SCAN_gap_with_the_coupling_eV": 3.3, "valence_top_at": "Γ", "conduction_bottom_at": "near k = (0.42, 0, −0.5)", "valence_spin_splitting_meV": 0, "valence_spin_splitting_coefficient_α_eV_Å": 0, "conduction_spin_splitting_meV": 0, "conduction_spin_splitting_coefficient_α_eV_Å": 0}, "ground_state": {"method": "r²SCAN+rVV10", "program": "dft", "energy_above_hull_meV_per_atom": 129, "magnetic_order": "none"}, "notes_on_the_results": {"notes": ["Without the coupling, neither edge is a threefold level that lies clear of the other bands, so no split-off energy is given.", "The remaining notes are on the crystal's structure and ground state.", "Its volume ends 6% smaller than in the measured structure from which it began. The calculation leaves out thermal and zero-point expansion."]}, "run_times": {"this_property": ["r²SCAN single point, 2 runs (78 atoms): 9 s (18 k-points) and 19 s (60 k-points) on 16 vCPUs (AMD EPYC).", "r²SCAN single point with band energies, 2 runs (78 atoms, 18 k-points): 21 s (bands at 37 k-points) and 25 s (bands at 82 k-points) on 16 vCPUs (AMD EPYC).", "r²SCAN+SOC single point with band energies (78 atoms, 18 k-points, with a search for the band edges over many further k-points): 32 s on 16 vCPUs (AMD EPYC).", "Together these used 28 vCPU-minutes."]}}